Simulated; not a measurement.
{"title": "H₂O breaking the Ge–Ge back bond of (*Ge)₂Ge(OH)₂, with a second H₂O as the proton's relay, on Ge(100)-(2×1), with one H on each dimer atom (after 1 H₂O)", "sort": "cleavage of a back bond", "process": "chemical etching, by neutral molecules or atoms in a vacuum, with no ions, light or solvent", "equation": "(*Ge)₂Ge(OH)₂ + H₂O(g) + H₂O(g) → (*Ge)Ge(OH)₃ + *GeH + H₂O(g)", "notation": "A star marks an atom that is bound to the rest of the solid, a dot a dangling bond, and (g) one molecule or atom in the gas.", "surface": "Ge(100)-(2×1), with one H on each dimer atom. On the reacting Ge atom, OH took the place of H. The surface had already been through (*Ge)₂(*GeH)Ge(OH) + H₂O(g) → (*Ge)₂Ge(OH)₂ + *GeH₂. Each earlier step gave the lowest such product that a search found, whatever its barrier.", "molecules": ["H₂O, water"], "series": [{"series": "A molecule breaks one of a surface atom's bonds (the etchant: H₂O; the surface: Ge(100)-(2×1), with one H on each dimer atom; the site: 1; the bond: to *Ge (a back bond); the atom's end groups: (OH)₂; the atom's bonds to the solid: 2; the earlier steps: 1 × H₂O)", "what_changes": "the proton's relay", "here": "H₂O"}, {"series": "A molecule breaks one of a surface atom's bonds (the etchant: H₂O; the proton's relay: H₂O; the atom's end groups: (OH)₂; the atom's bonds to the solid: 2; the earlier steps: 1 × H₂O; the kind of bond: one to the solid)", "what_changes": "the surface and its site, and where an atom has unlike bonds the one that breaks", "here": "Ge(100)-(2×1), with one H on each dimer atom; site 1; (*Ge)₂Ge(OH)₂; bond to *Ge (a back bond)"}, {"series": "A molecule breaks one of a surface atom's bonds (the etchant: H₂O; the proton's relay: H₂O; the surface: Ge(100)-(2×1), with one H on each dimer atom; the site: 1; the atom's end groups at first: (OH); the kind of bond: one to the solid; the earlier steps' gas: H₂O)", "what_changes": "the number of earlier steps on that atom, and where an atom has unlike bonds the one that breaks", "here": "1, (*Ge)₂Ge(OH)₂, bond to *Ge (a back bond)"}], "method": {"slab": "The slab was cut from the bulk crystal, with 7 atomic layers and an H-capped back. The lowest 2 layers and their H are held. For this record DFT relaxed all but the 32 held atoms of the slab's 84 (Ge₅₆H₂₆O₂), in a periodic cell of 11.31 by 11.31 Å at 90° (1.28 nm²) that is 25 Å high. The cell's sides and the held atoms' places were set beforehand, with our DFT code, another plane-wave PAW code.", "dft": "Plane-wave PAW DFT in VASP 6.6.1, with a cutoff of 500 eV, a 2×2 mesh of k-points shifted from Γ by 0.5 and 0.5 of a step, Gaussian smearing of 0.01 eV and a dipole correction. Each gas is one molecule in a box, at the same cutoff. The PAW datasets are VASP's Ge_GW, Ge_d, H_GW and O_GW_new, whose projectors are applied in real space on slabs. Of an element's two, the one with the d shell as valence is for its atoms in the bonds that the search named, those that leave, those bound to N, O or F before the step, and a gas's. Structures were converged on r²SCAN+rVV10's own forces, to 0.045 eV/Å unless a doubt says otherwise, by our optimiser, in which a learned potential only chooses the next point. Each energy is then a single point from a fresh start, with its total moment held at a whole number. Where a closed shell on a slab had orbitals that polarise easily, or a narrow gap, a start with opposed moments was tried too, and a triplet if that won, if the gap was narrow or, in r²SCAN+rVV10, if one atom had filled and empty levels close together. A molecule with a small gap was tried at other total moments. Other methods began from r²SCAN+rVV10's moments, and on a slab kept an open shell's total. The lowest state is given, and that search can miss a lower one. The values in HSE06-D3(BJ), rev-vdW-DF2 and RPBE are such single points on r²SCAN+rVV10's structures, and not those methods' own minima or saddles. RPBE has no dispersion term, so can put a state that dispersion binds, as it does a large adsorbed molecule, far too high. Short launches in RPBE start each run, seed its spins, and print the charges of r²SCAN+rVV10's orbitals, which they then hold still. Their energies and forces, of which VASP can warn, aren't used. HSE06's exact exchange is on VASP's coarser grid (PRECFOCK = Fast), which by an estimate puts about 1% of such cases off by 0.02 to 0.05 eV, or over 10% of a small value.", "search": "Paths were searched with the potential PET-MAD (PET-MAD-S 1.6, learned from r²SCAN without spin), with D3(BJ) added. From 2 choices of reacting atoms it relaxed 179 poses with the bonds half made, tried to climb from 29 of them to saddles, and drove the bonds from 16 other starts, and found 7 paths, repeats included. 2 of the lowest paths were then tried in DFT. The record gives one that runs downhill from the gas if there is one, and otherwise the lowest, preferring those without side reactions. Each saddle has a negative curvature in DFT, and was followed down on both sides. A lower path, or another reaction altogether, may exist. Any barrier between the gas and the path's start wasn't searched for in DFT. Beside those counts, a second search from 36 new starts, with another learned potential, offered DFT no further path. The lowest product was also sought by a second search, from new starts. Adsorbed forms were then sought again, by 236 relaxations on PET-MAD, this time also keeping those in which a proton passes to a base. DFT relaxed none of the new forms.", "clusters": "A value “on a cluster” is the slab's in HSE06-D3(BJ), plus the named method's less HSE06-D3(BJ)'s on H18Ge6O4, which is cut from each structure around the reacting atoms, with H on its 11 cut bonds. A gas is its own cluster. Those runs are PySCF's, all-electron and scalar-relativistic (X2C), with density fitting and no counterpoise correction. The functionals are in x2c-TZVPPall with added diffuse functions, and the VV10 and rVV10 terms are evaluated on densities that were converged without them. Whatever the cluster leaves out, such as most of a molecule's binding by dispersion, stays the hybrid's. As a test of the cut, the change from r²SCAN+rVV10 to HSE06-D3(BJ) in the barrier differs by 0.03 eV between cluster and slab, or 1% of that value. In six steps of deposition, ωB97M-V's values on a cluster lay a mean 0.07 eV (6%) from its values on the whole slab in our DFT code, mostly binding more, and 0.19 eV (25%) for one adsorption.", "zero_point_terms": "They are harmonic, from the vibrations of 17 atoms at and around the reacting bonds, with all the others held. DFT's are from central differences of 0.03 Å, which soften the turning of an X–H, so that a free H₂'s or HF's reads up to about 200i cm⁻¹. "}, "known_errors": ["Where 17 saddles from the same search were set against experiments, mostly for small molecules on silicon and metals, r²SCAN+rVV10's energy from the gas was off by 0.38 eV on average (70% of their mean size), and too low in 16. Against seven measured activation energies of eliminations from silanes, halodisilanes and germanes in the gas, r²SCAN+rVV10 with zero-point terms was off by 0.18 eV on average (8%), and missed our mark on the changes between like reactions (0.28 eV off, or about 100% of their mean size). On those molecules ωB97M-V (7%) and CCSD(T) (5%) met our marks. The highest step of one atom's removal didn't predict the measured activation energies of eight whole etches of Si and SiO₂, and missed our mark. Three of those, all by halogens or their atoms, had a stage for which no path to a stable product was found, and the other five were off by 0.8 eV on average (about 80%). These checks, and any counts of repeated searches, are from calculations in our DFT code, another code. The quickest 26 of 28 steps that were searched afresh in both codes had the same sort of outcome, though in one a search found only a part of the path. Their r²SCAN+rVV10 barriers and other energies differed by a mean 0.018 eV (under 2%), and by at most 0.05 eV but for two reaction energies (0.13 and 0.28 eV), whose searches probably found different products. The other 2 weren't compared.", "In a random 44 steps with a whole barrier, a harder search from another seed moved that by a mean 0.04 eV (3%), and lowered no highest saddle by over 0.05 eV, but in two it found only a barrier 0.3 or 0.5 eV (5 or 48%) higher. Of eight with a partial or stray path, it lowered one by 1.05 eV (75% of those barriers' mean). Of 11 with no barrier, it gave a saddle in one. ", "Energies are electronic ones, extrapolated to no smearing, with no zero-point, thermal or entropy terms and no spin–orbit coupling. They hold for this slab and coverage, and the slab's size wasn't varied for this case.", "A lower adsorbed form may still lie nearby. ", "A surface that earlier steps prepared may not be in its lowest form. "], "reacting_bonds": {"mechanism_searched": "The reacting Ge atom gains OH, and the Ge atom from which it parts gains H. The proton goes by way of a second H₂O, which takes it and gives up one of its own.", "site_and_mechanism": "by a relay", "bonds_to_form": ["Ge49–O85", "O88–H86", "Ge42–H89"], "bonds_to_break": ["O85–H86", "O88–H89", "Ge49–Ge42"]}, "outcome": "One saddle was found on the path.", "values": [{"quantity": "barrier"}, {"quantity": "saddle's energy from the gas"}, {"quantity": "reverse barrier"}, {"quantity": "adsorption energy", "definition": "The energy of the adsorbed complex less that of the reactants apart. It's negative where the gas binds, before it reacts. Only places near the reacting sites were searched.", "eV": {"r²SCAN+rVV10": -1.09, "HSE06-D3(BJ)": -1.02, "rev-vdW-DF2": -1.01, "RPBE": -0.4, "ωB97M-V on a cluster": -0.99}, "agreement": "The slab's 3 methods with dispersion agree on the sign, and span 0.08 eV, or 7% of r²SCAN+rVV10's value. RPBE, without dispersion, has the same sign as r²SCAN+rVV10.", "zero_point_term_to_add_eV": {"r²SCAN+rVV10": 0.21}}, {"quantity": "reaction energy", "definition": "The energy of the products apart less that of the reactants apart. It's negative where the step releases energy. The surface after was relaxed from this path's end, and may not be in its lowest form.", "eV": {"r²SCAN+rVV10": 0.17, "HSE06-D3(BJ)": 0.3, "rev-vdW-DF2": 0.29, "RPBE": 0.66, "ωB97M-V on a cluster": 0.15}, "agreement": "The slab's 3 methods with dispersion agree on the sign, and span 0.13 eV, or 76% of r²SCAN+rVV10's value. RPBE, without dispersion, has the same sign as r²SCAN+rVV10.", "zero_point_term_to_add_eV": {"r²SCAN+rVV10": 0.0}}, {"quantity": "reaction energy before anything leaves", "definition": "The energy of the path's end less that of the reactants apart.", "eV": {"r²SCAN+rVV10": -0.2, "HSE06-D3(BJ)": 0.02, "rev-vdW-DF2": -0.03, "RPBE": 0.72, "ωB97M-V on a cluster": -0.12}, "agreement": "The slab's 3 methods with dispersion lie on both sides of zero, and span 0.22 eV, or 110% of r²SCAN+rVV10's value. RPBE, without dispersion, has the opposite sign to r²SCAN+rVV10.", "zero_point_term_to_add_eV": {"r²SCAN+rVV10": 0.11}}, {"quantity": "desorption energy of what leaves", "definition": "The energy of the products apart less that of the path's end. It includes the surface's relaxation afterwards, and no barrier to it was searched for.", "eV": {"r²SCAN+rVV10": 0.37, "HSE06-D3(BJ)": 0.29, "rev-vdW-DF2": 0.32, "RPBE": -0.05, "ωB97M-V on a cluster": 0.27}, "agreement": "The slab's 3 methods with dispersion agree on the sign, and span 0.08 eV, or 22% of r²SCAN+rVV10's value. RPBE, without dispersion, has the opposite sign to r²SCAN+rVV10.", "zero_point_term_to_add_eV": {"r²SCAN+rVV10": -0.11}}], "notes": ["A separate search over sites and conformers found no product of this equation alone that lies more than 0.05 eV below this path's."], "states": {"about": "All of these are r²SCAN+rVV10's, unless a key names another method. An atom's number is its place in the cell, and a bonded neighbour is any atom within about 1.3 times the sum of the covalent radii, which at a saddle can be a mere contact. Energies count from the surface before the step, with any arriving gas far away. An imaginary wavenumber is from DFT's curvature along a direction that the optimiser's model gave, so its size is roughly a lower limit. Stiff vibrations are the harmonic ones above 1300 cm⁻¹, of the atoms around the reacting bonds alone. A slab's gap and edges are those of the whole thin slab at its k-points, surface states and underside included, so they aren't the material's own. Those points omit Γ, so they can overstate even the slab's gap, and serve only to compare states. Where a molecule has no bound empty level, its LUMO is a state of its box. The dipole is the whole cell's, and is positive where its positive end is on top. Bader's charges are left out where their basins were doubtful, and on a slab with covalent bonds between like atoms, where their signs can mislead. Hirshfeld's are on another scale, and are usually several times smaller. ", "in_order": [{"state": "the surface before the step", "is": "a minimum", "lengths_Å": {"Ge49–Ge42": 2.45}, "stiff_vibrations_per_cm": [2086, 3700, 3781], "bonded_neighbours_Å": {"Ge42": "Ge37 2.44, Ge50 2.45, Ge49 2.45, Ge34 2.47", "Ge49": "O82 1.79, O80 1.80, Ge41 2.45, Ge42 2.45"}, "hirshfeld_charges_e": {"Ge42": -0.01, "Ge49": 0.31}, "gap_eV": {"r²SCAN+rVV10": 1.44, "HSE06-D3(BJ)": 1.81}, "band_edges_from_the_vacuum_eV": {"r²SCAN+rVV10": {"highest_filled": -4.94, "lowest_empty": -3.51}, "HSE06-D3(BJ)": {"highest_filled": -5.14, "lowest_empty": -3.34}}, "dipole_e_Å": -0.07}, {"state": "the first arriving gas", "is": "a molecule of H₂O", "lengths_Å": {"O85–H86": 0.96}, "stiff_vibrations_per_cm": [1629, 3778, 3882], "bonded_neighbours_Å": {"O85": "H86 0.96, H87 0.96", "H86": "O85 0.96"}, "hirshfeld_charges_e": {"O85": -0.31, "H86": 0.15}, "homo_lumo_gap_eV": {"r²SCAN+rVV10": 7.19, "HSE06-D3(BJ)": 7.95}}, {"state": "the second arriving gas", "is": "a molecule of H₂O", "lengths_Å": {"O88–H89": 0.96}, "stiff_vibrations_per_cm": [1629, 3778, 3882], "bonded_neighbours_Å": {"O88": "H89 0.96, H90 0.96", "H89": "O88 0.96"}, "hirshfeld_charges_e": {"O88": -0.31, "H89": 0.15}, "homo_lumo_gap_eV": {"r²SCAN+rVV10": 7.19, "HSE06-D3(BJ)": 7.95}}, {"state": "the adsorbed complex", "is": "a minimum off the path, the lowest that was found with the gas whole, which may lie at another site", "energy_eV": -1.09, "lengths_Å": {"O88–H86": 1.74, "O85–H86": 0.99, "O88–H89": 0.96, "O85–H84": 1.74, "H90–O80": 1.75}, "bonded_neighbours_Å": {"O80": "H81 0.97, Ge49 1.84", "H84": "O82 0.99", "O85": "H87 0.96, H86 0.99", "H86": "O85 0.99", "O88": "H89 0.96, H90 0.98", "H89": "O88 0.96", "H90": "O88 0.98"}, "hirshfeld_charges_e": {"O80": -0.27, "H84": 0.09, "O85": -0.25, "H86": 0.11, "O88": -0.26, "H89": 0.14, "H90": 0.1}, "gap_eV": {"r²SCAN+rVV10": 1.47, "HSE06-D3(BJ)": 1.84}, "dipole_e_Å": 0.05}, {"state": "the path's start", "is": "a minimum", "energy_eV": -0.81, "lengths_Å": {"Ge49–O85": 3.54, "O88–H86": 2.0, "Ge42–H89": 3.56, "O85–H86": 0.97, "O88–H89": 0.98, "Ge49–Ge42": 2.46}}, {"state": "the saddle", "is": "a saddle", "energy_eV": 1.13, "lengths_Å": {"Ge49–O85": 1.85, "O88–H86": 1.03, "Ge42–H89": 1.81, "O85–H86": 1.49, "O88–H89": 1.24, "Ge49–Ge42": 3.7}, "angles_deg": {"H86–O85–Ge49": 107, "Ge42–Ge49–O85": 66, "O85–H86–O88": 152, "H89–O88–H86": 90, "O88–H89–Ge42": 159, "Ge49–Ge42–H89": 52}, "imaginary_wavenumber_per_cm": 886, "stiff_vibrations_per_cm": [1453, 1629, 1972, 2604, 3665, 3741, 3746, 3779], "bonded_neighbours_Å": {"Ge42": "H89 1.81, Ge34 2.45, Ge50 2.47, Ge37 2.47", "Ge49": "O80 1.79, O82 1.80, O85 1.85, Ge41 2.47", "O85": "H87 0.97, Ge49 1.85", "H86": "O88 1.03", "O88": "H90 0.97, H86 1.03, H89 1.24", "H89": "O88 1.24, Ge42 1.81"}, "hirshfeld_charges_e": {"Ge42": -0.06, "Ge49": 0.42, "O85": -0.26, "H86": 0.12, "O88": -0.15, "H89": 0.04}, "gap_eV": {"r²SCAN+rVV10": 1.32, "HSE06-D3(BJ)": 1.69}, "dipole_e_Å": 0.28}, {"state": "the path's end", "is": "a minimum", "energy_eV": -0.2, "lengths_Å": {"Ge49–O85": 1.82, "O88–H86": 0.98, "Ge42–H89": 1.53, "O85–H86": 1.85, "O88–H89": 3.23, "Ge49–Ge42": 3.78}, "stiff_vibrations_per_cm": [1622, 2078, 2082, 3474, 3559, 3742, 3754, 3819], "bonded_neighbours_Å": {"Ge42": "H89 1.53, Ge37 2.43, Ge50 2.43, Ge34 2.43", "Ge49": "O80 1.78, O82 1.79, O85 1.82, Ge41 2.48", "O85": "H87 0.97, Ge49 1.82", "H86": "O88 0.98", "O88": "H90 0.96, H86 0.98", "H89": "Ge42 1.53"}, "hirshfeld_charges_e": {"Ge42": 0.05, "Ge49": 0.44, "O85": -0.27, "H86": 0.11, "O88": -0.25, "H89": -0.08}, "gap_eV": {"r²SCAN+rVV10": 1.49, "HSE06-D3(BJ)": 1.86}, "dipole_e_Å": 0.03}, {"state": "the surface after the step", "is": "a minimum", "lengths_Å": {"Ge49–O85": 1.78, "Ge42–H89": 1.54, "Ge49–Ge42": 3.73}, "stiff_vibrations_per_cm": [2047, 2088, 3690, 3778, 3781], "bonded_neighbours_Å": {"Ge42": "H89 1.54, Ge37 2.42, Ge50 2.43, Ge34 2.46", "Ge49": "O85 1.78, O80 1.79, O82 1.80, Ge41 2.43", "O85": "H87 0.96, Ge49 1.78", "H89": "Ge42 1.54"}, "hirshfeld_charges_e": {"Ge42": 0.06, "Ge49": 0.43, "O85": -0.31, "H89": -0.07}, "gap_eV": {"r²SCAN+rVV10": 1.49, "HSE06-D3(BJ)": 1.86}, "band_edges_from_the_vacuum_eV": {"r²SCAN+rVV10": {"highest_filled": -4.9, "lowest_empty": -3.41}, "HSE06-D3(BJ)": {"highest_filled": -5.09, "lowest_empty": -3.23}}, "dipole_e_Å": 0.01}, {"state": "the leaving gas", "is": "a molecule of H₂O", "lengths_Å": {"O88–H86": 0.96}, "stiff_vibrations_per_cm": [1627, 3777, 3881], "bonded_neighbours_Å": {"H86": "O88 0.96", "O88": "H90 0.96, H86 0.96"}, "hirshfeld_charges_e": {"H86": 0.15, "O88": -0.31}, "homo_lumo_gap_eV": {"r²SCAN+rVV10": 7.2, "HSE06-D3(BJ)": 7.95}}]}, "structures": {"about": "Positions in Å of the reacting groups and the atoms that hold them, with the vacuum along +z. The minima and saddles are r²SCAN+rVV10's. The slab is periodic in its plane, so two bonded atoms may be printed a cell apart.", "the path's start": "Ge34 5.67 8.50 12.74; Ge37 8.44 5.63 12.56; Ge41 4.22 4.14 13.94; Ge42 7.17 7.06 14.11; Ge49 5.54 5.65 15.30; Ge50 9.06 7.99 15.36; O80 4.46 6.91 16.04; O82 5.99 4.76 16.81; O85 8.22 6.23 17.55; H86 7.67 7.00 17.79; H87 7.56 5.52 17.47; O88 6.19 8.34 17.69; H89 5.49 7.97 17.12; H90 6.16 9.29 17.57", "the path's end": "Ge34 5.65 8.56 12.65; Ge37 8.47 5.62 12.47; Ge41 4.25 4.11 14.12; Ge42 7.16 7.10 13.88; Ge49 5.01 5.11 16.26; Ge50 8.98 7.92 15.27; O80 3.77 6.36 16.47; O82 4.96 3.92 17.61; O85 6.56 5.85 16.85; H86 6.21 7.66 16.97; H87 6.77 5.38 17.67; O88 5.63 8.44 16.81; H89 6.16 6.17 14.58; H90 5.87 9.10 17.46"}, "run_times": ["relaxations with the learned potential PET-MAD and D3(BJ), 2 runs (81 to 84 atoms): 99 to 246 s each on 8 vCPUs (AMD EPYC).", "search for the lowest product with the learned potential PET-MAD and D3(BJ), 3 runs (84 to 90 atoms): 434 to 632 s each on 16 vCPUs (AMD EPYC).", "search for the step's paths with the learned potential PET-MAD and D3(BJ) (90 atoms): 4,493 s on 16 vCPUs (AMD EPYC).", "starts for a second search with the learned potential PET-MAD and D3(BJ) (90 atoms): 225 s on 8 vCPUs (AMD EPYC).", "searches for saddles and their ends with a learned potential, and not DFT (90 atoms): 252 s on one shared H100.", "first guesses at the step's saddles with the learned potential PET-MAD and D3(BJ) (87 atoms): 352 s on 16 vCPUs (AMD EPYC).", "relaxations with a learned potential, and not DFT (87 atoms): 56 s on one shared H100.", "checks of the proposed structures with the learned potential PET-MAD and D3(BJ) (87 atoms): 17 s on 8 vCPUs (AMD EPYC).", "search for adsorbed complexes with the learned potential PET-MAD and D3(BJ), 2 runs (90 atoms): 585 to 672 s each on 16 vCPUs (AMD EPYC, Intel Xeon).", "single points of a molecule or a capped cluster in HSE06-D3(BJ), ωB97M-V, r²SCAN+rVV10, in a triple-zeta basis, in PySCF, 5 runs (22 to 28 atoms): 240 to 393 s each on 16 vCPUs (AMD EPYC, Intel Xeon).", "single points of a molecule or a capped cluster in HSE06-D3(BJ), ωB97M-V, r²SCAN+rVV10, in a triple-zeta basis, in PySCF, 2 runs (3 atoms): 10 to 12 s each on 8 vCPUs (AMD EPYC, Intel Xeon)."]}